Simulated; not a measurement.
{"step": "CH3CH2CH2CH* → CH3CH2CH2C* + H*", "face": "Pt(111)", "about": "Part of a network of reactions for the thermal atomic layer deposition of Pt on itself. The slab was cut from the crystal at rev-vdW-DF2's lattice (a = 3.954 Å), and is 6.8 Å thick, with its lowest 50% of atoms held. In rev-vdW-DF2's tests of this slab with Cl, CO and an adatom, a finer k-mesh than the energies' moved an energy of adsorption by up to 0.02 eV (1.5%), a wider cell (where the site was the same) by 0.03 eV (1.7%), and more held layers by 0.04 eV (2.7%), where the percentages are of those energies' mean size.", "method": "Plane-wave PAW DFT in our DFT code. rev-vdW-DF2 made the structures and vibrations, from starts that learned potentials proposed, and r²SCAN+rVV10, optB88-vdW and RPBE are single points on those structures. optB88-vdW is close kin to rev-vdW-DF2, so their agreement shows little, and RPBE has no dispersion, so it binds large fragments too weakly. A star marks what is adsorbed. Each fragment is alone in its cell on a clean face, where a film that grows is crowded and rough. Energies are electronic, with no zero-point energy unless they say so. The slab is Pt76, with its lowest 38 atoms held, in a cell of 1.29 nm² by 25 Å, with a dipole correction. Its k-mesh is 2×2 shifted for structures and 3×3 shifted for energies, which are extrapolated from a Gaussian smearing of 0.2 eV. Each energy had a search for lower electronic states. rev-vdW-DF2's also tested for a magnet, and the other methods have spin only where it found one. Wavenumbers are with the slab held still, so by the reduced mass the stretch of a bond to one of its atoms is too low, by up to about half where that atom is much the lighter. Reactants and products are each at their lowest found, and apart, from runs that aren't among those timed here. Atoms count as bonded within 1.22 times the sum of their covalent radii plus 0.1 Å, and hollows of different stacking aren't told apart.", "search": "The learned potential PET-MAD began 18 scans and 40 guesses with the bonds half made, and refined the lowest, which it also tried at 24 other places. Another learned potential climbed from 32 copies of the lowest tops. DFT tried 3 of the lowest paths, and a lower one may exist. Moves between sites and conformers are taken to be faster than the step. One calculator jumped between all these structures, which is the likely cause of any warning on its trajectory's energy.", "known_errors": ["Against 15 barriers of small molecules on Ru, Rh, Ir and NiAl, derived from measurements (three are those of functionals that match molecular beams, one of them RPBE), the mean absolute error was 0.41 eV (46% of the mean size) in rev-vdW-DF2, 0.50 (55%) in r²SCAN+rVV10, 0.35 (39%) in optB88-vdW and 0.16 (18%) in RPBE. On average rev-vdW-DF2 put the 7 from the gas 0.56 eV (77%) too low, the 5 splittings on the surface 0.29 eV (31%) too low and the 3 recombinations 0.28 eV (22%) too high. In rev-vdW-DF2, 29 differences between them of over 0.2 eV (0.87 on average) were 58% off, and 86% had the right sign. So rev-vdW-DF2 missed our pass mark (0.2 eV and 25%, with differences under 50% off and 85% right in sign). RPBE met it. Trends between faces are barely tested. No measured case had a halogen, a precursor or a large ligand, or was on Mo or a silicide.", "A random 162 steps were searched again on PET-MAD alone, about three times as hard and from another seed. In rev-vdW-DF2 its top was over 0.1 eV lower (about 14% of a typical barrier) in 24, and that much higher in 11. Only 10 of the lower ones were converged saddles that lead to the products, and those were at most 0.5 eV lower.", "As a test of the program alone, VASP made r²SCAN+rVV10 single points on the same structures for 1099 steps of smaller fragments without spin. Its barriers differed from our DFT code's by a mean 0.004 eV (0.6% of their mean size), and by at most 0.03."], "outcome": "The top is a saddle that was converged on DFT's forces, with a negative curvature along its mode. DFT relaxations from its two sides gave the structures before and after it. Those could stop at 0.05 eV/Å, so either may be a shelf and no true minimum.", "top_above_the_reactants_eV": {"rev-vdW-DF2": 0.18, "r²SCAN+rVV10": 0.1, "optB88-vdW": 0.26, "RPBE": 0.28, "range": "0.18 eV, 88% of their mean size (0.16 eV without RPBE)"}, "reaction_energy_eV": {"rev-vdW-DF2": -0.79, "r²SCAN+rVV10": -0.94, "optB88-vdW": -0.69, "RPBE": -0.68, "range": "0.26 eV, 34% of their mean size (0.25 eV without RPBE)", "signs": "agree"}, "rates": {"about": "By transition-state theory, at kT/h over the highest in free energy of the top and the two sides, with no tunnelling, diffusion or count of equivalent paths. Where two fragments meet, a constant is per site, and is to be multiplied by both coverages. The adsorbate's atoms vibrate harmonically on a rigid slab, with imaginary modes and those under 50 cm⁻¹ raised to that, which understates the entropy of what is loosely bound.", "°C": [200, 300, 400], "forward": {"rev-vdW-DF2_zero_point_change_to_the_top_eV": -0.08, "rev-vdW-DF2_prefactor_over_the_top_at_300_°C_per_s": "2.2e+12", "log10_rate_constant_per_s": {"rev-vdW-DF2": [11.3, 11.5, 11.7], "r²SCAN+rVV10": [12.2, 12.2, 12.3], "optB88-vdW": [10.5, 10.8, 11.1], "RPBE": [10.3, 10.6, 10.9], "range": [1.9, 1.6, 1.4], "range_without_RPBE": [1.7, 1.4, 1.2]}}, "backward": {"rev-vdW-DF2_zero_point_change_to_the_top_eV": 0.05, "rev-vdW-DF2_prefactor_over_the_top_at_300_°C_per_s": "3.7e+12", "log10_rate_constant_per_s": {"rev-vdW-DF2": [1.7, 3.6, 5.0], "r²SCAN+rVV10": [1.0, 3.0, 4.4], "optB88-vdW": [1.9, 3.8, 5.1], "RPBE": [1.8, 3.7, 5.0], "range": [0.9, 0.8, 0.7], "range_without_RPBE": [0.9, 0.8, 0.7]}}}, "in_rev-vdW-DF2": {"apart": {"CH3CH2CH2CH*": "C to 2 Pt", "CH3CH2CH2C*": "C to 3 Pt", "H*": "H to 3 Pt"}, "along_the_path": {"before": {"eV_against_the_top_on_the_structures_mesh": -0.14, "parting_C1–H2_Å": 1.1, "bonded": "C to 2 Pt"}, "top": {"eV_against_the_top_on_the_structures_mesh": 0.0, "parting_C1–H2_Å": 1.33, "bonded": "C to 3 Pt; H to 1 Pt"}, "after": {"eV_against_the_top_on_the_structures_mesh": -0.83, "parting_C1–H2_Å": 3.04, "bonded": "C to 3 Pt; H to 2 Pt"}}, "at_the_top": {"bonds_to_the_slab_Å": {"C1–Pt(s)": [2.02, 2.02, 2.27], "H2–Pt(s)": [1.69]}, "own_bonds_Å": {"C1–H2": 1.33, "C1–C3": 1.52, "C3–C6": 1.54, "C6–C9": 1.53}, "bader_charge_e": -0.0, "bader_charges_e": {"C1": -0.22, "C3": 0.06, "C6": 0.06, "C9": 0.01}, "work_function_eV": {"clean": 5.95, "with_it": 5.28}, "d_band_centre_of_the_bonded_atoms_when_clean_eV": -2.18, "largest_move_of_a_slab_atom_Å": 0.15, "wavenumbers_cm-1": "71i 49 82 114 186 231 309 388 421 477 622 728 813 839 917 967 1040 1054 1068 1194 1225 1283 1321 1363 1397 1423 1439 1445 1855 2905 2908 2929 2957 2960 2980 3009", "structure_Å": "C1 0.00 0.00 1.36; H2 -0.77 1.04 1.65; C3 0.27 -0.35 2.81; H4 0.73 -1.35 2.81; H5 -0.70 -0.43 3.34; C6 1.19 0.64 3.55; H7 1.35 0.23 4.56; H8 2.17 0.65 3.05; C9 0.65 2.06 3.66; H10 -0.37 2.08 4.07; H11 1.29 2.67 4.32; H12 0.63 2.57 2.68; Pt(s) -0.75 -1.41 0.12; Pt(s) -1.12 1.48 0.06; Pt(s) 1.55 0.30 0.10"}}, "run_times": ["a search for a fragment's poses with the learned potential PET-MAD (88 atoms): 531 s on 16 vCPUs (Intel Xeon).", "a search for a step's saddles with the learned potential PET-MAD (88 atoms): 1,207 s on 16 vCPUs (Intel Xeon).", "rev-vdW-DF2 search for a saddle and its ends in our DFT code, with the learned potential PET-MAD choosing the steps (88 atoms): 2,074 s on 16 vCPUs (Intel Xeon).", "rev-vdW-DF2 relaxation of a slab in our DFT code (76 atoms): 85 s on 16 vCPUs (Intel Xeon).", "rev-vdW-DF2 single point on a slab in our DFT code, with a search for lower electronic states, 3 runs (76 to 88 atoms): 26 to 1,506 s each on 16 vCPUs (AMD EPYC, Intel Xeon).", "r²SCAN+rVV10 single point on a slab in our DFT code, with a search for lower electronic states, 2 runs (76 to 88 atoms): 201 to 344 s each on 16 vCPUs (AMD EPYC, Intel Xeon).", "optB88-vdW single point on a slab in our DFT code, with a search for lower electronic states, 2 runs (76 to 88 atoms): 106 to 265 s each on 16 vCPUs (AMD EPYC, Intel Xeon).", "RPBE single point on a slab in our DFT code, with a search for lower electronic states, 2 runs (76 to 88 atoms): 85 to 88 s each on 16 vCPUs (AMD EPYC, Intel Xeon).", "searches for saddles and their ends with a learned potential, and not DFT (88 atoms): 23 s on one shared H100.", "rev-vdW-DF2 force constants of an adsorbate by finite differences in our DFT code, 2 runs (88 atoms): 1,237 to 3,096 s each on 16 vCPUs (AMD EPYC, Intel Xeon)."]}